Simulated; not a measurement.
{"formula": "Nb2Fe2BiSb", "space_group": "Pm", "property": "effective masses", "method": {"name": "r²SCAN without spin–orbit coupling or phonons, as the bare bands' conductivity masses, averaged over each edge's carriers at 300 K", "program": "The DFT code and BoltzTraP2 26.3.1", "known_error": "We have no test on the edges of a gap that may lie between d levels, whose masses depend strongly on the functional."}, "notes": ["A carrier's mass is the harmonic mean over directions.", "The distance to the next band is the least at one k-point, among the states within 0.1 eV of the edge.", "Coordinates of k are in the reciprocal axes of the conventional cell.", "The remaining notes are on the crystal's structure and ground state.", "r²SCAN puts the magnetic metals Cr, Fe and Co too low in energy beside many of their compounds, so one that has been made can seem unstable, most of all where that element is among its competing phases."], "caution": "Some of these results are doubtful; see the notes after them.", "structure": {"cell": {"a": 10.367, "b": 4.228, "c": 10.384, "beta": 109.52}, "sites": [["Nb", "1a", 0, 0, 0], ["Nb", "1a", 0.2452, 0, 0.7509], ["Nb", "1a", 0.4967, 0, 0.5037], ["Nb", "1a", 0.7462, 0, 0.2579], ["Nb", "1b", 0.1218, 0.5, 0.384], ["Nb", "1b", 0.3713, 0.5, 0.1277], ["Nb", "1b", 0.6201, 0.5, 0.876], ["Nb", "1b", 0.8742, 0.5, 0.6261], ["Fe", "1a", 0.0009, 0, 0.7515], ["Fe", "1a", 0.2442, 0, 0.5066], ["Fe", "1a", 0.5013, 0, 0.2576], ["Fe", "1a", 0.7464, 0, 0.0021], ["Fe", "1b", 0.124, 0.5, 0.1226], ["Fe", "1b", 0.3686, 0.5, 0.8741], ["Fe", "1b", 0.6169, 0.5, 0.624], ["Fe", "1b", 0.8726, 0.5, 0.3848], ["Bi", "1a", 0.2465, 0, 0.2547], ["Bi", "1a", 0.4966, 0, 0.0032], ["Bi", "1a", 0.7477, 0, 0.752], ["Bi", "1b", 0.8732, 0.5, 0.1294], ["Sb", "1a", 0.9965, 0, 0.5037], ["Sb", "1b", 0.1227, 0.5, 0.876], ["Sb", "1b", 0.3714, 0.5, 0.6283], ["Sb", "1b", 0.6211, 0.5, 0.3794]], "relaxed_in": "r²SCAN", "starting_structure": "a calculated one from the Open Quantum Materials Database"}, "values": {"electron_mass_mₑ": 0.4, "electron_masses_by_direction_mₑ": {"along [101]": 0.36, "across that direction": 0.43}, "electron_density_of_states_mass_mₑ": 0.55, "effective_density_of_conduction_states_at_300_K_per_cm3": 1e+19, "conduction_bottom_at": "zone-boundary point k = (0, 0.5, 0)", "distance_to_the_next_conduction_band_eV": 0.03, "hole_mass_mₑ": 1.1, "hole_masses_by_direction_mₑ": {"at 8° from c": 1.1, "across that direction": 1.1}, "hole_density_of_states_mass_mₑ": 3.1, "effective_density_of_valence_states_at_300_K_per_cm3": 1.4e+20, "valence_top_at": "zone-boundary point k = (0.5, 0.5, −0.5)", "distance_to_the_next_valence_band_eV": 0.0}, "ground_state": {"method": "r²SCAN", "program": "dft", "energy_above_hull_meV_per_atom": 141, "magnetic_order": "none"}, "notes_on_the_results": {"notes": ["HSE06 puts the valence top at zone-boundary point k = (0.5, 0, −0.5), so the holes' masses may differ from these.", "The gap of these bands, 0.77 eV, is well under HSE06's with spin–orbit coupling, 1.31, but HSE06 can overstate the gaps of such compounds, so either may be the nearer.", "The remaining notes are on the crystal's structure and ground state.", "Without spin–orbit coupling, a narrow gap in r²SCAN of a compound of Sb, Te, Hg or Tl can be too wide as well as too narrow."]}, "run_times": {"this_property": ["r²SCAN single point with band energies, 6 runs (24 atoms, 60 k-points): from 23 s (bands at 42 k-points) to 3.4 min (bands at 226 k-points) on 16 vCPUs, summing to 12 min.", "BoltzTraP2, band interpolation and Boltzmann transport (24 atoms, 12 bands, 759 irreducible k-points): 21 s on 4 vCPUs (Intel Xeon).", "Together these used 3.1 vCPU-hours."]}}